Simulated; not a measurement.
{"formula": "Zr2FePdBi2", "space_group": "I-42d", "property": "lattice thermal conductivity", "of": {"temperature_K": 600}, "method": {"name": "the phonons' Boltzmann equation with three-phonon, four-phonon and isotope scattering, and wave-like tunnelling between branches, on forces from r²SCAN", "program": "The DFT code, phono3py 4.13 and FourPhonon 1.3, with our own scripts for the force constants", "known_error": "In our test of r²SCAN near 300 K on 44 crystals that are bonded in three dimensions, it lay typically 13% above single crystals' measured values and 50% above polycrystals', and one in ten was off by a factor of 2."}, "notes": ["The crystal is taken as perfectly ordered, and any mixing of its elements on one kind of site, as in a solid solution, would usually lower the conductivity, and greatly if their masses differ widely.", "The conductivity is a mean over directions, for the perfect lattice as it is at 0 K, whether or not that survives to this temperature.", "The force constants were fitted to the forces in 118 randomly displaced supercells, with Born charges found by perturbation theory with r²SCAN.", "The strongest bonds set the cubic forces' share, which says little of a loosely held atom.", "The carriers' medians are weighted by the heat that each mode carries, and that of the free path needn't be the product of the other two. These medians follow whichever modes still carry the heat, so more scattering can raise them.", "Branches are counted from the lowest at each wavevector.", "The phonons' mesh has 810 wavevectors, and a listed mode's share of the heat is that of all its equivalent wavevectors together. The modes nearest Γ also stand for the longer waves that the mesh misses, so their shares, and those of the lowest frequencies, depend on the mesh.", "Tunnelling between branches is in the conductivity, and is left out of the shares of the heat and of the medians.", "Wavevectors q are in the reciprocal axes of the conventional cell.", "The vibrations are calculated without spin–orbit coupling, which can shift them with such heavy atoms.", "The remaining notes are on the crystal's structure and ground state.", "r²SCAN puts the magnetic metals Cr, Fe and Co too low in energy beside many of their compounds, so one that has been made can seem unstable, most of all where that element is among its competing phases."], "caution": "The crystal's structure or ground state is in some doubt; see the notes after the results.", "structure": {"cell": {"a": 6.357, "c": 12.594}, "sites": [["Zr", "8d", 0.2371, 0.25, 0.125], ["Fe", "4a", 0, 0, 0], ["Pd", "4b", 0, 0, 0.5], ["Bi", "8d", 0.7626, 0.25, 0.125]], "relaxed_in": "r²SCAN", "starting_structure": "a calculated one from the Open Quantum Materials Database"}, "values": {"conductivity_W_per_m_K": 3.2, "conductivity_by_axis_W_per_m_K": {"a": 3.2, "b": 3.2, "c": 3.2}, "isotopically_pure_conductivity_W_per_m_K": 3.2, "conductivity_in_100_nm_grains_W_per_m_K": 2.3, "frequency_below_which_heat_is_carried_in_100_nm_grains_cm-1": {"50%": 56, "90%": 106}, "percent_of_heat_by_the_lowest_three_branches_in_100_nm_grains": 70, "lattice_thermal_diffusivity_mm2_per_s": 1.7, "isochoric_heat_capacity_MJ_per_m3_K": 1.93, "heat_carriers": {"median_free_path_nm": 29, "median_speed_km_per_s": 2.2, "median_lifetime_ps": 11, "percent_of_heat_capacity_that_carries_half_the_heat": 1.1}, "frequency_below_which_heat_is_carried_cm-1": {"50%": 47, "90%": 99}, "percent_of_heat_by_frequency_cm-1": {"0 to 20": 10, "20 to 40": 30, "40 to 60": 29, "60 to 80": 14, "80 to 100": 8, "100 to 120": 3, "120 to 140": 0, "140 to 160": 1, "over 160": 4}, "percent_of_heat_by_branch": {"1": 25, "2": 26, "3": 27, "4": 3, "5": 3, "6": 1, "7 to 36": 16}, "modes_that_carry_the_most_heat": [{"branch": 3, "at": "q = (1/9, 0, 0)", "equivalent_wavevectors": 4, "frequency_cm-1": 26, "speed_km_per_s": 4.5, "lifetime_ps": 44, "percent_of_heat": 4.6}, {"branch": 3, "at": "q = (1/9, 0, 1/5)", "equivalent_wavevectors": 8, "frequency_cm-1": 34, "speed_km_per_s": 4.2, "lifetime_ps": 28, "percent_of_heat": 4.3}, {"branch": 3, "at": "q = (1/9, 1/9, 1/5)", "equivalent_wavevectors": 8, "frequency_cm-1": 42, "speed_km_per_s": 4.1, "lifetime_ps": 23, "percent_of_heat": 2.9}, {"branch": 1, "at": "q = (1/9, 0, 1/5)", "equivalent_wavevectors": 8, "frequency_cm-1": 17, "speed_km_per_s": 2.2, "lifetime_ps": 54, "percent_of_heat": 2.2}, {"branch": 2, "at": "q = (1/9, 0, 0)", "equivalent_wavevectors": 4, "frequency_cm-1": 13, "speed_km_per_s": 2.2, "lifetime_ps": 82, "percent_of_heat": 2.1}, {"branch": 1, "at": "q = (1/9, 0, 0)", "equivalent_wavevectors": 4, "frequency_cm-1": 12, "speed_km_per_s": 2.0, "lifetime_ps": 85, "percent_of_heat": 1.8}, {"branch": 3, "at": "q = (2/9, 1/9, 1/5)", "equivalent_wavevectors": 16, "frequency_cm-1": 59, "speed_km_per_s": 3.8, "lifetime_ps": 9.9, "percent_of_heat": 1.8}, {"branch": 2, "at": "q = (1/9, 0, 1/5)", "equivalent_wavevectors": 8, "frequency_cm-1": 20, "speed_km_per_s": 2.5, "lifetime_ps": 29, "percent_of_heat": 1.6}], "heat_capacity_weighted_anharmonic_linewidth_percent_of_frequency": 1.5, "cubic_forces_at_classical_thermal_displacements_percent_of_harmonic": 19, "four_phonon_percent_of_heat_carrying_phonons_scattering": 6, "tunnelling_percent_of_conductivity": 7}, "ground_state": {"method": "r²SCAN", "program": "dft", "energy_above_hull_meV_per_atom": 48, "magnetic_order": "none"}, "notes_on_the_results": {"notes": ["The conductivity would be 6% higher without four-phonon scattering, and unchanged in the relaxation-time approximation.", "Our own correction for the longest sound waves, which phono3py's mesh samples poorly, gives 10% of the conductivity.", "The grains' walls are taken to scatter every phonon. The conductivity in grains includes 0.22 W/(m K) of tunnelling, which was calculated again with the walls' scattering added to the modes' widths.", "Tunnelling isn't calculated again for the mean values without four-phonon scattering and with one isotope of each element, but is held at 0.21 W/(m K).", "By the fitted force constants, the lowest optical mode at Γ is 74 cm⁻¹, moving the atoms mostly perpendicular to c, with 71% of its kinetic energy on Bi and 21% on Zr; and the lowest mode of the waves that double the cell, at the zone-boundary point q = (0, 0, 1), is 46 cm⁻¹, moving the atoms mostly perpendicular to c, with 60% of its kinetic energy on Bi and 24% on Zr. A mode can be low because its atoms are heavy, so these shares needn't show which atom is held most loosely.", "A separate calculation of its harmonic spectrum, by frozen waves, found no imaginary mode at its own wavevectors.", "The remaining notes are on the crystal's structure and ground state.", "Spin–orbit coupling narrows the gap in r²SCAN little, if at all. In our tests on such compounds of Pb, Bi or Po, that gap was typically 20 to 30% narrower than HSE06's, which may itself be too wide."]}, "run_times": {"this_property": ["Drawing of randomly displaced supercells: 2 s on 4 vCPUs (AMD EPYC).", "r²SCAN single point, 112 runs: from 14 s (36 atoms, 12 k-points) to 57 s (60 atoms, 16 k-points) on 16 vCPUs (AMD EPYC), summing to 47 min.", "r²SCAN single point, 10 runs (36 atoms, 9 k-points): 35 to 48 s each on 4 vCPUs (AMD EPYC), summing to 7.3 min.", "r²SCAN DFPT permittivity and Born charges with their ground state (12 atoms, 5×5×5 k-mesh, further k-points of its own for the field's response): 29 s on 16 vCPUs (AMD EPYC).", "phono3py and FourPhonon, phonon Boltzmann transport with three-phonon scattering and randomly sampled four-phonon processes, after a fit of force constants to given forces (12 atoms, 810 three-phonon q-points): 5.0 min on 16 vCPUs (AMD EPYC).", "Together these used 14 vCPU-hours."]}}